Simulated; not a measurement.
{"formula": "HfIr6Si4", "space_group": "P-6m2", "property": "electric field gradients and quadrupole couplings", "method": {"name": "r²SCAN", "program": "dft", "known_error": "These runs use's own PAW data, which differ from the ground state's."}, "notes": ["The gradients are for atoms at rest. Vzz is the tensor's principal value of largest size. A coupling is the size of eQVzz/h, for the isotope's tabulated quadrupole moment Q (Stone, IAEA, INDC(NDS)-0833, 2021). A site's number counts its element's sites in the structure's order.", "Spin–orbit coupling is left out, which can move the gradients at and beside Hf and Ir. In our tests it moved some heavy elements' by next to nothing, and Bi's in Bi₂Se₃ by over half."], "caution": "Some of these results are doubtful; see the notes after them.", "values": {"sites": {"Hf": {"Vzz_1e21_V_per_m2": -13.9, "asymmetry": 0.0, "isotope": "177Hf", "quadrupole_coupling_size_MHz": 1130, "highest_NQR_line_MHz": 242}, "Ir1": {"Vzz_1e21_V_per_m2": 16.4, "asymmetry": 0.13, "Vzz_axis": "at right angles to c", "isotope": "191Ir", "quadrupole_coupling_size_MHz": 323, "highest_NQR_line_MHz": 162}, "Ir2": {"Vzz_1e21_V_per_m2": -9.59, "asymmetry": 0.08, "Vzz_axis": "at right angles to c", "isotope": "191Ir", "quadrupole_coupling_size_MHz": 189, "highest_NQR_line_MHz": 94.7}, "Si1": {"Vzz_1e21_V_per_m2": 0.9, "asymmetry": 0.0}, "Si2": {"Vzz_1e21_V_per_m2": 3.26, "asymmetry": 0.89}}}, "structure": {"cell": {"a": 6.961, "c": 3.764}, "sites": [["Hf", "1a", 0, 0, 0], ["Ir", "3j", 0.5325, 0.4675, 0], ["Ir", "3k", 0.193, 0.807, 0.5], ["Si", "1c", "1/3", "2/3", 0], ["Si", "3k", 0.8037, 0.1963, 0.5]], "relaxed_in": "r²SCAN", "starting_structure": "a guess, made by putting other elements into another crystal's structure, and relaxing or resizing it with learned potentials"}, "ground_state": {"method": "r²SCAN", "program": "dft", "energy_above_hull_meV_per_atom": 23, "magnetic_order": "none"}, "notes_on_the_results": {"notes": ["By Löwdin's projections in the DFT code, Ir1's d orbitals hold 8.08 electrons, and dxy + dx²−y² − (dxz + dyz)/2 − dz² is +0.05, with z along the axis of Vzz; Ir2's d orbitals hold 8.12 electrons, and dxy + dx²−y² − (dxz + dyz)/2 − dz² is −0.01, with z along the axis of Vzz. These counts move charge from anions to cations, so they compare only between sites with like neighbours, and to about 0.03 electron. A positive imbalance makes Vzz more positive, but uneven p orbitals, which aren't counted, often outweigh it.", "The gradient at Ir1 and Ir2 is less sure than the known error says.", "At Hf, Si1 and Si2, a coarser mesh of k-points may change the gradient by up to a quarter, or by 0.04 × 10²¹ V/m² where it is small.", "Where the asymmetry is near 1, Vzz's sign and axis say little."]}, "run_times": {"this_property": ["r²SCAN single point with electric field gradients (11 atoms, 1,377 k-points): 2.1 min on 4 vCPUs (Intel Xeon).", "r²SCAN single point with electric field gradients on a coarser k-mesh as a check (11 atoms, 637 k-points): 66 s on 4 vCPUs (Intel Xeon).", "r²SCAN single point (11 atoms, 637 k-points): 34 s on 4 vCPUs (AMD EPYC).", "Together these used 15 vCPU-minutes."]}}